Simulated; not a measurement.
{"formula": "Tl6SeI4", "space_group": "P4/mnc", "property": "relaxed structure and ground state", "method": {"name": "LDA", "program": "dft", "in_general": "The crystal is relaxed with density functional theory in a plane-wave PAW code, using LDA, the local density approximation, with spin. DFT starts from a learned potential's guess (PET-MAD or PET-OMat) where that lies near the starting structure, and from the starting structure too where the guess goes far. A few collinear magnetic orders are tried wherever a moment survives, and the relaxation keeps the starting symmetry unless such an order lowers it. All this is at 0 K, for perfectly ordered crystals, without zero-point energy, spin–orbit coupling, a Hubbard U or long-range dispersion forces.", "caveats": ["Spin–orbit coupling, which is left out, may narrow this gap. In our tests on 202 insulators with thallium, pooled over methods from PBE and r²SCAN to hybrids and G₀W₀, it took 0.15 eV off the gap in the median, and up to 1.0.", "Its PAW files were made for PBE, and in tests two programs' LDA formation energies typically differed by 0.01 eV per atom, and by 0.02 in oxides."]}, "values": {"volume_Å3_per_atom": 33.39, "density_g_per_cm3": 8.2, "formation_energy_eV_per_atom": -0.49, "band_gap_eV": 1.01, "least_direct_gap_eV": 1.01, "magnetic_order": "none"}, "structure": {"cell": {"a": 8.825, "c": 9.432}, "sites": [["Tl", "4e", 0, 0, 0.311], ["Tl", "8h", 0.1098, 0.3222, 0], ["Se", "2a", 0, 0, 0], ["I", "8g", 0.1639, 0.6639, 0.25]], "relaxed_in": "LDA", "starting_structure": "a measured one from the Crystallography Open Database", "before_relaxation": {"space_group": "P4/mnc", "cell": {"a": 9.178, "c": 9.675}, "sites": [["Tl", "4e", 0, 0, 0.3054], ["Tl", "8h", 0.1095, 0.317, 0], ["Se", "2a", 0, 0, 0], ["I", "8g", 0.163, 0.663, 0.25]]}}, "measured": ["Measured at an unlisted temperature: a = 9.178 Å and c = 9.675 Å (Johnsen et al., Journal of the American Chemical Society, 2011; COD 4106340). The relaxed volume is 9.9% smaller. In the measured cell, the relaxed fractional coordinates put every atom within 0.06 Å of its measured place."], "notes_on_the_results": {"notes": ["Relaxed Tl₆SeI₄: space group P4/mnc, 22 atoms in the primitive cell, 33.39 Å³ per atom, 8.20 g/cm³", "Neighbours: Tl1 has 1 Se at 2.93 Å, 4 I at 3.35 Å and 1 Tl at 3.57 Å. Tl2 has 1 Se at 3.00 Å, 6 I (2 at 3.38, 2 at 3.39 and 2 at 3.86 Å) and 1 Tl at 3.69 Å. Se has 6 Tl (2 at 2.93 and 4 at 3.00 Å). I has 8 Tl (6 at 3.35 to 3.39 and 2 at 3.86 Å).", "Formation energy: −0.490 eV per atom, from hcp Tl (space group P6_3/mmc), trigonal Se (space group P3_121) and solid I₂ (space group Cmce).", "Magnetism: no moments survive from a start with parallel spins.", "Band gap (LDA): 1.01 eV, direct, at Γ. Spin–orbit coupling, which is left out, may narrow this gap. In our tests on 202 insulators with thallium, pooled over methods from PBE and r²SCAN to hybrids and G₀W₀, it took 0.15 eV off the gap in the median, and up to 1.0."]}, "run_times": {"this_calculation": ["LDA single point (22 atoms, 3×3×3 k-mesh, spin-polarised): 47 s on 4 vCPUs (AMD EPYC).", "LDA relaxation, 2 runs (22 atoms): 9 s (54 k-points, 3 steps) and 12 s (3×3×3 k-mesh, 7 steps) on 16 vCPUs (AMD EPYC).", "LDA single point with band energies (22 atoms, 3×3×3 k-mesh, bands at 52 k-points): 18 s on 16 vCPUs (AMD EPYC).", "LDA single point with band energies (22 atoms, 3×3×3 k-mesh, bands at 5 k-points): 12 s on 4 vCPUs (AMD EPYC).", "Together these used 14 vCPU-minutes."]}}